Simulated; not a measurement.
{"formula": "SrLa2Zn2Ga2", "space_group": "R-3m", "property": "optical response and colour of a metal", "method": {"name": "r²SCAN", "program": "dft", "known_error": "In our tests on 21 metals, its reflectance near 633 nm missed the measured one by 4 percentage points in the median, but by 19 to 28 in copper, TiN and AuAl₂, and in an earlier test by 38 in VN."}, "notes": ["The spectrum is that of independent particles, without local fields or spin–orbit coupling. The free electrons' damping isn't calculated, but taken as 0.1 eV. The transitions between bands are smeared by 0.1 eV, and their lifetimes, which would smooth peaks and dips, are left out.", "A reflectance is a flat surface's at normal incidence, and the colour is that of its mirror reflection in daylight. They and ε are means over polarisations. The film is free-standing and has that mean ε, and the sunlight is AM1.5G. The sphere is far smaller than the wavelength, and a value for a range is a mean over photon energy.", "r²SCAN misplaces the f levels of La, so the transitions from or to them are unreliable.", "The lowest plasmon is taken as the first energy at which ε₁ rises through zero with an ε₂ under 2, or under 5 if that zero is sharp. The strongest peak of energy loss can lie far higher. Over 8 eV ε₁ often grazes zero, so the plasmon can be many eV wide, and another zero could have counted. Its energy hasn't been tested against measurement."], "values": {"unscreened_plasma_energy_of_free_electrons_eV": 1.79, "least_unscreened_plasma_energy_over_polarisations_eV": 1.35, "polarisation_of_plasmon_and_onset": "across c", "lowest_plasmon_eV": 11.9, "interband_onset_eV": null, "reflectance_percent": {"450 nm": 63, "550 nm": 66, "633 nm": 62, "650 nm": 61}, "permittivity_at_633_nm": {"ε1": 3.9, "ε2": 39}, "interband_ε2": {"0.5 eV": 23, "0.75 eV": 44, "1 eV": 34, "1.25 eV": 28, "1.5 eV": 28, "2 eV": 38, "3 eV": 11, "5 eV": 5.2}, "colour_CIELAB": {"L*": 85, "a*": -3, "b*": 2, "C*": 4}, "sunlight_absorbed_by_an_opaque_piece_percent": 41, "daylight_through_a_10_nm_film_percent": 13, "width_of_hyperbolic_range_eV": 0.0, "absorption_of_a_small_sphere_in_water_um2_per_um3": {"400 to 700 nm": 13, "700 to 1350 nm": 3.5}, "mean_interband_ε2_from_800_to_2500_nm": 33}, "structure": {"cell": {"a": 4.513, "c": 29.617}, "sites": [["Sr", "3a", 0, 0, 0], ["La", "6c", 0, 0, 0.1372], ["Zn", "6c", 0, 0, 0.4124], ["Ga", "6c", 0, 0, 0.2561]], "relaxed_in": "r²SCAN", "starting_structure": "a calculated one from the Alexandria database"}, "ground_state": {"method": "r²SCAN", "program": "dft", "energy_above_hull_meV_per_atom": 71, "magnetic_order": "none"}, "notes_on_the_results": {"notes": ["The free electrons' plasma energy is 1.79 eV (2.0 across c and 1.3 along c). The plasmon is given for light polarised across c, where the crystal conducts best. That polarisation's ε₁ first rises through zero at 0.27 eV, but with an ε₂ of 48 that is too damped to count as a plasmon. The lowest zero that is sharp, or has little loss, is the plasmon at 11.90 eV.", "Up to 8 eV, the mean ε₂ of the transitions between bands has local peaks of 45 at 0.8 eV and 39 at 2.0 eV. For light polarised across c, the ε₂ of the transitions between bands is already over 1 at 0.3 eV, the lowest energy that is looked at, so no onset is given. A clear window, in which it stays under 1 just above the plasmon, is looked for only where the plasmon lies under 5 eV.", "At 633 nm, depending on the polarisation, it reflects 61% across c and 66% along c, a contrast of 5 points.", "The absorption of a small sphere of it in water has no strong, clear peak between 0.5 and 5 eV, but rises to 109 μm² per μm³ by 5 eV. The sphere's plasmon needs ε₁ near −3.5 and a small ε₂.", "From 1.97 eV to 2.09 eV, ε₁ is negative for one polarisation and positive for another. But to count as hyperbolic it has to be larger in size than ε₂ in both, and no such range is 0.05 eV wide. Within that stretch it comes nearest at 2.01 eV, where ε is 3.9 + 36i across c and −5.4 + 41i along c."]}, "run_times": {"this_property": ["r²SCAN single point with independent-particle optics (7 atoms, 432 k-points, 120 bands, k·p interpolation between the k-points): 1.9 min on 4 vCPUs (Intel Xeon)."]}}